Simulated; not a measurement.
{"formula": "Ca4Bi2O9", "space_group": "P-3c1", "property": "electronic permittivity and Born charges", "method": {"name": "HSE06 perturbation theory, with the ions held, on the structure from r²SCAN", "program": "dft", "known_error": "In our tests of HSE06 on 19 crystals without moments, the electronic permittivity was typically 2% from the measured one, and at worst 35% too low."}, "notes": ["Those differ slightly, which adds to the error of any difference between the runs, and can by itself fail a check.", "The indices and the reflectance, at normal incidence, hold well below the gap and above the vibrations, and the polarisability is by Clausius and Mossotti's relation. A single permittivity is a mean over directions, and the single index and the reflectance follow from the mean electronic permittivity. The principal indices are listed lowest first, and the birefringence is their spread.", "Tensors have x along a and y in the plane of a and b, and a Born tensor is that of the atom at its site's listed position, with a row for each direction of the field. An element's sites are numbered in the structure's order.", "The structure's stability wasn't tested in HSE06.", "The values leave out spin–orbit coupling.", "The remaining notes are on the crystal's structure and ground state.", "The gap in r²SCAN is typically 20 to 30% too narrow, by our tests."], "caution": "Some of these results are doubtful; see the notes after them.", "values": {"electronic_permittivity": 3.78, "refractive_index": 1.94, "principal_refractive_indices": [1.93, 1.952, 1.952], "birefringence": 0.022, "reflectance_below_the_gap": 0.103, "electronic_polarisability_Å3_per_formula_unit": 24.9, "electronic_permittivity_tensor": [[3.81, 0, 0], [0, 3.81, 0], [0, 0, 3.73]], "born_charges_e": [{"site": "Ca1", "mean": 2.71, "tensor": [[2.63, 0.05, 0], [-0.05, 2.63, 0], [0, 0, 2.88]]}, {"site": "Ca2", "mean": 2.34, "tensor": [[2.64, 0, 0], [0, 2.64, 0], [0, 0, 1.73]]}, {"site": "Bi", "mean": 4.19, "tensor": [[3.92, 0.1, 0], [-0.1, 3.92, 0], [0, 0, 4.75]]}, {"site": "O1", "mean": -1.98, "tensor": [[-2.25, 0, 0], [0, -1.55, 0.2], [0, 0.22, -2.15]]}, {"site": "O2", "mean": -2.09, "tensor": [[-1.85, 0.15, 0.31], [0.16, -2.37, -0.36], [0.41, -0.41, -2.05]]}]}, "structure": {"cell": {"a": 5.753, "c": 15.122}, "sites": [["Ca", "4d", "1/3", "2/3", 0.0227], ["Ca", "4d", "1/3", "2/3", 0.3075], ["Bi", "4c", 0, 0, 0.1451], ["O", "6f", 0.2689, 0, 0.25], ["O", "12g", 0.0387, 0.3432, 0.9125]], "relaxed_in": "r²SCAN", "starting_structure": "a calculated one from the Alexandria database"}, "ground_state": {"method": "r²SCAN", "program": "dft", "energy_above_hull_meV_per_atom": 7, "magnetic_order": "none"}, "notes_on_the_results": {"notes": ["The field's k-mesh was a little too coarse. So HSE06's response is corrected by two thirds of the change that r²SCAN shows from that mesh to a converged one, since HSE06's electronic permittivity changed by about that share in our tests. Uncorrected, the mean electronic permittivity is 3.74.", "The remaining notes are on the crystal's structure and ground state.", "The crystal lies 7 meV per atom above another structure of this formula, one built by analogy with a form of Ca₄Nb₂O₉, in space group P2_1/c."]}, "run_times": {"this_property": ["HSE06 single point (30 atoms, 9 k-points): 16 s on 16 vCPUs (AMD EPYC).", "HSE06 DFPT permittivity and Born charges with their ground state (30 atoms, 9 k-points): 7.2 min on 16 vCPUs (AMD EPYC).", "r²SCAN DFPT permittivity and Born charges with their ground state (30 atoms, 9 k-points): 62 s on 16 vCPUs (AMD EPYC).", "r²SCAN DFPT permittivity and Born charges with their ground state (30 atoms, 50 k-points, further k-points of its own for the field's response): 52 s on 16 vCPUs (AMD EPYC).", "Together these used 2.5 vCPU-hours."]}}